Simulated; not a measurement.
{"film": "amorphous In–Ga–Zn oxide (In:Ga:Zn = 2:1:2)", "defect": "one H in an oxygen vacancy", "method": "Plane-wave PAW DFT in VASP 6.6.1, with the potentials In_d, Ga_d_GW, Zn, O and H, at 450 eV, in a periodic amorphous cell of about 72 metal atoms, made self-consistent at the one k-point (¼, ¼, ¼). Each run begins with a rough one in PBEsol, which in a charged cell gives a BRMIX warning, as it starts from neutral atoms. Every run is a single point at a structure that r²SCAN relaxed in our DFT code, in a cell that a learned potential had quenched. A defect's structure is a minimum from a search about one site. It needn't be the lowest there, nor its charge the stable one. The cell has one defect for about 100 O, and a uniform background cancels any charge. Its O are matched to the perfect film's by the least movement, which also names any vacant site, and a distance from the defect is from the nearest of that site and its H. r²SCAN and LAK are meta-GGAs, and HSE06 is a screened hybrid. A shift is a core electron's binding energy, as XPS sees it, less its element's mean in the perfect cell. An initial-state shift has no hole, and is that of the depth of r²SCAN's 1s level, for the metals too. A shift with the hole comes from the cost in total energy of taking an electron from one atom's O 1s, In 3d, Ga 2p or Zn 2p shell and out of the cell, while the valence electrons relax, without spin, and the atoms and the other core electrons are held. That cost less the 1s level's depth is set against its mean over eight O, or two atoms of that metal, drawn at random from the perfect cell, and the difference is added to the initial-state shift. A defect's cell is aligned with the perfect one on the levels of the half of the atoms that lie furthest from the defect. The atoms described are any hydroxyl's O, the nearest metal to any H on metal and, where electrons are trapped, the nearby metal or pair of metals whose spheres gain most s electrons in r²SCAN. Beside an H, those must also match the metals that hold the electrons in our DFT code. If that leaves no O or no metal, the most changed one is added, which is that within 4 Å whose 1s level the defect moves most, up or down. In, Ga and Zn count as bonded to O within 2.65, 2.35 and 2.5 Å, and to H within 2.45, 2.2 and 2.25, and H to O within 1.3.", "film's_making": "The film is modelled by 7 cubic, periodic and stoichiometric cells of 161 atoms, with no surface and no hydrogen of their own. A learned potential cooled each from a melt, at 10 K/ps from 1,900 to 700 K, at no pressure. 1 more of this film's cells was dropped for beginning to crystallise. r²SCAN relaxed the cells to zero pressure, though a cube keeps a shear stress of about 1 GPa, and aged them: it put a vacancy (neutral, and +2) or a proton at each O, or a hydride beside each metal atom, relaxed, undid that and relaxed again, and kept any form that was over 0.04 eV lower with no O–O or metal–metal bond. A wider search can still find lower ones. A sputtered or ALD film isn't made so, and its structure may differ.", "known_errors": "An initial-state shift can have the wrong sign beside a defect: in our first 450 or so defects, r²SCAN's hole added 0.4 to 1.0 eV at a hydroxyl, and took 0.3 to 1.0 eV from a metal with trapped electrons, 0.2 ± 0.1 from a hydride's metal and 0.1 ± 0.2 from an O beside a vacancy. Beside a charged defect that was alone, with no free carriers, the shifts would be roughly 0.2 eV higher for each positive charge and lower for each negative one, which can be 100% of them, and that isn't added. The few drawn atoms leave the zero of the shifts with a hole unsure by about 0.04 eV, or 8% of a shift of 0.5 eV. In five defects' cells, a cutoff of 600 eV or four k-points moved r²SCAN's shifts by at most 0.01 eV, or 2% of their mean size. Between gases, such shifts were within about 5% of those of PySCF with all electrons, though each metal had only two or three gases. No larger cell was tried, and no second code has repeated a film.", "lab_check": "Against hydroxyls' measured O 1s shifts in eight crystalline hydroxides and oxyhydroxides, r²SCAN's were 14% (0.16 eV) off on average, mostly too small, which passes our bar of 25%. LAK's and HSE06's were 12% off. In amorphous InGaZnO₄, ZnGa₂O₄ and ZnAl₂O₄, seven separations of O 1s from a metal's line, less the same in that metal's own oxide, were 92% (0.23 eV) off in r²SCAN, which misses that bar, though the sources themselves scatter by 0.1 to 0.3 eV. The shifts of metal–metal bonds in GaSe and InSe had the right sign and were 33% too small, but are too few for a test. No shift at a vacancy or a hydride was checked.", "series": "XPS shifts: single H atoms in oxygen vacancies in amorphous In–Ga–Zn oxide (In:Ga:Zn = 2:1:2)", "cell": {"name": "cell 1, site 93", "atoms_with_no_defect": "In28 Ga14 Zn28 O91", "side_Å": 12.74, "film's_density_g/cm³": 6.03}, "charge": "+1", "hydrogen_is": "H on metal", "metals_about_the_vacant_site_in_the_perfect_film": "In3Zn", "atoms_within_4_Å_of_the_defect_or_described_below,_by_their_numbers_in_this_cell,_xyz_in_Å": "the vacant site: 0.00 0.41 -0.33; H 160: 0.00 0.00 0.00; Zn 66: -0.88 0.69 1.27; In 6: 1.82 -0.17 0.67; O 105: -1.62 1.10 -1.93; In 24: -0.28 -0.49 -2.53; O 121: -0.44 2.56 0.89; In 27: -0.59 2.79 -1.17; O 140: 1.21 -2.15 1.04; O 144: 1.19 0.94 -2.87; O 99: 2.42 1.91 0.32; O 159: -2.78 0.76 0.85; O 130: -1.08 -0.28 2.94; O 139: 2.95 -0.61 -0.96; O 158: 0.61 -2.30 -2.09; In 19: -3.08 -0.39 -0.82; O 96: 1.79 0.30 2.70; Ga 39: 1.03 -3.08 -0.51; Zn 67: 1.34 2.77 1.71; O 106: -2.12 -1.62 -2.26; O 145: -2.89 -2.01 0.57; Zn 42: -2.17 -1.72 2.27", "atoms": [{"line": "O 1s of atom 105", "is": "the most changed O within 4 Å", "neighbours_(and_how_many_O_each_metal_has)": "Zn at 1.94 Å (3 O), In at 2.13 Å (4 O), In at 2.16 Å (5 O), In at 2.37 Å (5 O)", "from_the_defect_Å": 2.38, "in_the_perfect_film": "Zn at 1.89 Å (3 O), In at 2.15 Å (5 O), In at 2.19 Å (6 O), In at 2.29 Å (5 O)", "moved_from_there_Å": 0.25, "initial-state_shift_in_r²SCAN_eV": 0.39, "of_which_the_change_from_the_perfect_film_eV": 0.44, "shift_with_the_hole_eV": {"r²SCAN": 0.12, "LAK": 0.1, "HSE06": 0.16}}, {"line": "Zn 2p of atom 66", "is": "the nearest metal to an H on metal", "neighbours": "O at 1.94, 1.95 and 1.96 Å; H at 1.69 Å; nearest metal In at 2.90 Å", "from_the_defect_Å": 1.69, "in_the_perfect_film": "O at 1.91, 1.96, 1.96 and 2.00 Å; nearest metal Zn at 2.93 Å", "moved_from_there_Å": 0.16, "initial-state_shift_in_r²SCAN_eV": 0.58, "of_which_the_change_from_the_perfect_film_eV": 0.71, "shift_with_the_hole_eV": {"r²SCAN": 0.07, "LAK": 0.02, "HSE06": 0.04}}], "other_atoms_within_4_Å": {"columns": "the atom (and its neighbours), its distance from the defect in Å, its initial-state shift in r²SCAN, and the change in that from the perfect film, in eV", "rows": ["In 6 (4 O and 1 H, was 5 O) 1.95 -0.05 0.46", "In 24 (5 O, was 6 O) 2.39 -0.13 0.32", "O 121 (InZn2, was InZn3) 2.51 -0.08 0.17", "In 27 (4 O, was 5 O) 2.59 0.46 0.21", "O 140 (InGaZn) 2.68 -0.26 -0.04", "O 144 (In2Zn) 2.85 -0.56 0.25", "O 99 (InGaZn) 2.92 0.01 0.07", "O 159 (In2Zn) 3.01 -0.33 0.21", "O 130 (InZn3) 3.15 0.24 0.09", "O 139 (In2Zn) 3.16 -0.48 0.01", "O 158 (InGaZn, was InGaZn2) 3.17 -0.26 -0.20", "In 19 (5 O) 3.22 -0.07 0.13", "O 96 (In2Zn) 3.25 -0.07 -0.08", "Ga 39 (4 O) 3.28 -0.21 -0.21", "Zn 67 (4 O) 3.40 -0.09 -0.03", "O 106 (In2Zn2) 3.49 -0.04 0.03", "O 145 (In2Zn) 3.57 -0.13 0.08", "Zn 42 (4 O) 3.58 0.09 0.04"]}, "initial-state_shifts_in_r²SCAN_of_the_cell's_90_O": {"mean_change_from_the_perfect_film_of_the_12_within_4_Å_eV": 0.09, "greatest_eV": {"here": 1.09, "at_the_same_sites_in_the_perfect_film": 1.14}, "number_over_+0.8_eV": {"here": 1, "at_the_same_sites_in_the_perfect_film": 1}}, "rough_addition_to_the_shifts_beside_the_defect_if_it_were_alone,_with_no_background_or_free_carriers,_as_a_point_charge_in_the_film's_calculated_static_permittivity_eV": 0.2, "mean_seconds_for_one_hole_on_16_vCPUs,_with_the_last_two_starting_from_r²SCAN's_orbitals": {"the start in PBEsol": 244, "r²SCAN": 412, "LAK": 532, "HSE06": 2809}, "run_times": ["r²SCAN ground state, with core levels and field gradients, in VASP, 2 runs (161 atoms): 555 to 991 s each on 16 vCPUs (AMD EPYC, Intel Xeon).", "single points with a core hole in r²SCAN, then LAK, then HSE06, in VASP, 2 runs (161 atoms): 3,215 to 4,784 s each on 16 vCPUs (AMD EPYC).", "LAK ground state, with core levels and field gradients, in VASP (161 atoms): 1,164 s on 16 vCPUs (AMD EPYC).", "HSE06 ground state, with core levels and field gradients, in VASP (161 atoms): 5,945 s on 16 vCPUs (AMD EPYC)."]}